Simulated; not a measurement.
{"formula": "Sc6As2Se3S", "space_group": "C2/m", "property": "orbital make-up of the electronic states", "method": {"name": "r²SCAN, with Löwdin's projections of the states", "program": "our DFT code", "known_error": "In our tests on 61 crystals, our DFT code and VASP agreed within 0.05 eV on a centre and 1 point on a share nine times in ten, but another choice of orbitals often changes a share by 10 to 60% of itself, and typically moves a centre by 0.1 eV, or by 0.3 for an early metal's d and 0.7 for a metal's p."}, "notes": ["Our DFT code projects the states on free atoms' orbitals, made orthogonal by Löwdin's method, and our own script averages over energy, so counts and shares are approximate.", "A shell's centre is the mean energy of the middle 80% of its filled states, over all its element's atoms, and its marks are the means around their 10% and 90% points. Its count includes its share of the bonds, so a formally empty shell has one too.", "Energies are from the Fermi level, and states are counted down to −17 eV. A shell may have gaps between its marks, so its centre is a mean and needn't be a level. Weight in a distant band can pull a mark far out, and the centre too.", "Densities of states are of both spins, and are converged to about 5%, except beside narrow peaks and in dips. Those at the Fermi level are averaged over about 0.1 eV, so beside a steep edge they take in its tail.", "The rest of the states lies in shells that aren't named, such as most elements' outer s, or in no orbital, as between the atoms. Most metals' empty p shells aren't projected on, so their neighbours' counts and shares take in part of that weight.", "The d shell of Sc is wide enough to take in part of the neighbours' states, so its weight in the filled states and at the Fermi level can be too high.", "These states are calculated without spin–orbit coupling, which would split Se 4p."], "values": {"filled_shells": {"Sc 3d": {"electrons_per_atom": 1.9, "centre_eV": -3.32, "lower_mark_eV": null, "upper_mark_eV": -0.3}, "As 4s": {"electrons_per_atom": 1.6, "centre_eV": -11.77, "lower_mark_eV": -12.2, "upper_mark_eV": -10.9}, "As 4p": {"electrons_per_atom": 4.1, "centre_eV": -3.58, "lower_mark_eV": -5.5, "upper_mark_eV": -2.6}, "Se 4p": {"electrons_per_atom": 4.8, "centre_eV": -4.87, "lower_mark_eV": -6.3, "upper_mark_eV": -3.4}, "S 3p": {"electrons_per_atom": 4.7, "centre_eV": -5.77, "lower_mark_eV": -6.7, "upper_mark_eV": -4.5}}, "states_at_the_fermi_level_per_eV_per_atom": 0.42, "mean_states_per_eV_per_atom_in_ranges_from_the_fermi_level": {"−1.5 to 0 eV": 0.22, "−0.3 to 0 eV": 0.37, "0 to 0.3 eV": 0.5, "0 to 1.5 eV": 0.96}, "shares_at_the_fermi_level_percent": {"Sc 3d": 88, "Se 4p": 4, "As 4p": 2, "S 3p": 1, "the rest": 6}, "states_at_the_fermi_level_per_eV_per_atom_of_its_element": {"Sc 3d": 0.74, "As 4s": 0.004, "As 4p": 0.051, "Se 4p": 0.06, "S 3p": 0.032}}, "structure": {"cell": {"a": 16.792, "b": 3.827, "c": 7.701, "beta": 103.83}, "sites": [["Sc", "4i", 0.1587, 0, 0.5875], ["Sc", "4i", 0.1687, 0, 0.0744], ["Sc", "4i", 0.497, 0, 0.2685], ["As", "4i", 0.3334, 0, 0.1681], ["Se", "2a", 0, 0, 0], ["Se", "4i", 0.3329, 0, 0.6659], ["S", "2c", 0, 0, 0.5]], "relaxed_in": "r²SCAN", "starting_structure": "a calculated one from the Alexandria database"}, "ground_state": {"method": "r²SCAN", "program": "our DFT code", "energy_above_hull_meV_per_atom": 21, "magnetic_order": "none"}, "notes_on_the_results": {"notes": ["Part of Sc 3d lies far down, among the s bands, which pull its lower mark down to −8.7 eV, so that isn't given as a value.", "Within 1.5 eV of the Fermi level the density of states, per eV and atom and averaged over about 0.1 eV, is highest (1.89) at the upper end of that range. Within 1.5 eV of the Fermi level it is lowest (0.034) at the lower end of that range."]}, "run_times": {"this_property": ["Our DFT code, r²SCAN single point with density of states (12 atoms, 500 k-points, 2,916-point k-mesh for the density of states): 1.7 min on 16 vCPUs (AMD EPYC)."]}}